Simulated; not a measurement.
{"title": "Surface group's replacement, on hydroxylated monoclinic HfO₂(-111), with 2.3 terminal OH and 2.3 bridging OH per nm²: aniline replaces a surface OH with NHPh, releasing H₂O", "sort": "surface group's replacement", "process": "Steps of this sort occur in a surface's treatment before or during atomic layer deposition. These molecules and this surface are one of many combinations that were calculated for comparison, and need not be a working process.", "equation": "OH* + aniline → NHPh* + H₂O", "notation": "A star marks what is bound to the surface.", "surface": "hydroxylated monoclinic HfO₂(-111), with 2.3 terminal OH and 2.3 bridging OH per nm²", "molecules": ["aniline", "H₂O, water"], "series": [{"series": "on several surfaces: aniline replaces a surface OH with NHPh, releasing H₂O", "what_changes": "the surface", "here": "hydroxylated monoclinic HfO₂(-111), with 2.3 terminal OH and 2.3 bridging OH per nm²"}, {"series": "on hydroxylated monoclinic HfO₂(-111), with 2.3 terminal OH and 2.3 bridging OH per nm²: HY replaces a surface OH with Y, releasing H₂O", "what_changes": "the molecule HY", "here": "aniline"}], "method": {"slab": "The slab was cut from the bulk crystal, with 3 trilayers, of which the lowest is held. Water was split on it, at places that were sought with the learned potential PET-MAD and ranked in r²SCAN+rVV10. Its back has the same ending, which is held too. The cell has r²SCAN+rVV10's own lattice constants. A terminal OH can lean over to bridge two Hf at almost no change of energy, so an adsorbate can move it. On the like face of ZrO₂ every OH is bridging. For this record DFT relaxed all but the 45 held atoms of the slab's 126 (Hf₃₆H₁₂O₇₈), in a periodic cell of 11.87 by 12.09 Å at 114° (1.31 nm²) that is 27.5 Å high.", "dft": "Plane-wave PAW DFT in our DFT code, with a cutoff of 540 eV (around which the plane waves fade out), the Γ point alone, Gaussian smearing of 0.01 eV and a dipole correction. Each gas is one molecule in a box, at the same cutoff. Structures were converged on r²SCAN+rVV10's own forces, to 0.03 eV/Å unless a doubt says otherwise, by our optimiser, in which a learned potential only chooses the next point. Each energy is then a single point with a search for lower electronic states, magnetic ones included. The values in HSE06-D3(BJ), rev-vdW-DF2, RPBE and ωB97M-V are such single points on r²SCAN+rVV10's structures, and not those methods' own minima or saddles. RPBE has no dispersion term, so can put a state that dispersion binds, as it does a large adsorbed molecule, far too high.", "search": "Paths were searched with the potential PET-MAD (PET-MAD-S 1.6, learned from r²SCAN without spin), with D3(BJ) added. From 3 choices of reacting atoms it relaxed 222 poses with the bonds half made, tried to climb from 32 of them to saddles, and drove the bonds from 20 other starts, and found 33 paths, repeats included. The choices were of these sorts: in place of an OH bonded to one Hf, with the molecule's hydrogen going straight to the OH; in place of an OH bonded to one Hf, with the molecule's proton passed on by an OH bonded to two Hf; at a Hf atom bonded to six O, beside an OH bonded to one Hf, with the molecule's hydrogen going straight to the OH. A second learned potential made 160 further searches for saddles and relaxed 200 poses of the adsorbed gas. The path that is given began as the second potential's proposal. 4 of the lowest paths were then tried in DFT. The record gives one that runs downhill from the gas if there is one, and otherwise the lowest, preferring those without side reactions. Each saddle has a negative curvature in DFT, and was followed down on both sides. A lower path, or another reaction altogether, may exist. Any barrier between the gas and the path's start wasn't searched for in DFT.", "zero_point_terms": "They are harmonic, from the vibrations of 15 atoms at and around the reacting bonds, with all the others held. Each is for r²SCAN+rVV10's own states, and needn't suit a method whose value is between others. None is given for a value whose free molecule isn't wholly among those atoms. ", "warnings": "The optimiser's points go through the program's interface for dynamics, which can warn of a trajectory's energy whenever the search jumps to an unrelated structure. A real change of electronic state at a given structure shows against its single point, and is then listed as a doubt."}, "known_errors": ["This sort of step hasn't been checked against measurements. Where 17 of our saddles' energies from the gas were set against experiments, mostly for small molecules on silicon and metals, r²SCAN+rVV10 was off by 0.38 eV on average (70% of their mean size), and too low in 16. On the same structures the error was 0.30 eV (55%) in rev-vdW-DF2, 0.28 eV (51%) in RPBE.", "In 97 random steps of this kind, searched with one potential, a second search with twice the tries found a path more than 0.1 eV lower, or one with no barrier, in 16, where barriers averaged 0.9 eV. Three slower ones hadn't ended, and neither search can find a mechanism that wasn't among its routes.", "On our structures, mostly of non-metals, VASP's single points repeated 133 of r²SCAN+rVV10's barriers to 0.008 eV on average (1% of their mean size), and 159 reaction energies to 0.012 eV (1%). A finer k-mesh moved such values by under 0.01 eV on average (under 1%), and by 0.17 eV at most.", "Energies are electronic ones, extrapolated to no smearing, with no zero-point, thermal or entropy terms and no spin–orbit coupling. They hold for this slab and coverage, and the slab's size wasn't varied for this case."], "doubts": ["Some of these results are doubtful; see the notes after them."], "reacting_bonds": {"site_and_mechanism": "at a Hf atom bonded to six O, beside an OH bonded to one Hf, with the molecule's hydrogen going straight to the OH", "bonds_to_form": ["H134–O121", "Hf108–N127"], "bonds_to_break": ["N127–H134"], "bonds_free_to_break_or_stay": ["Hf97–O121"]}, "outcome": "One saddle was found on the path. The path's largest rise is from the adsorbed complex to the products apart.", "values": [{"quantity": "barrier", "definition": "The energy of the saddle less that of the adsorbed complex. The path itself starts 0.41 eV above the latter, and no barrier between those two was calculated.", "eV": {"r²SCAN+rVV10": 1.06, "HSE06-D3(BJ)": 1.07, "rev-vdW-DF2": 1.03, "RPBE": 0.92, "ωB97M-V": 1.17}, "agreement": "The slab's 4 methods with dispersion span 0.14 eV, or 13% of r²SCAN+rVV10's value.", "zero_point_term_to_add_eV": {"r²SCAN+rVV10": -0.09}}, {"quantity": "saddle's energy from the gas", "definition": "The energy of the saddle less that of the reactants apart. It's negative where the saddle lies below the gas's level.", "eV": {"r²SCAN+rVV10": -0.52, "HSE06-D3(BJ)": -0.6, "rev-vdW-DF2": -0.35, "RPBE": 0.53, "ωB97M-V": -0.5}, "agreement": "The slab's 4 methods with dispersion agree on the sign, and span 0.25 eV, or 48% of r²SCAN+rVV10's value. RPBE, without dispersion, has the opposite sign to r²SCAN+rVV10."}, {"quantity": "reverse barrier", "definition": "The energy of the saddle less that of the path's end.", "eV": {"r²SCAN+rVV10": 0.48, "HSE06-D3(BJ)": 0.47, "rev-vdW-DF2": 0.42, "RPBE": 0.26, "ωB97M-V": 0.46}, "agreement": "The slab's 4 methods with dispersion span 0.06 eV, or 12% of r²SCAN+rVV10's value.", "zero_point_term_to_add_eV": {"r²SCAN+rVV10": -0.07}}, {"quantity": "largest rise", "definition": "Each method's own largest rise from one state to a later one, between the reactants and the products, among the states that it calculated. In r²SCAN+rVV10 it's from the adsorbed complex to the products apart.", "eV": {"r²SCAN+rVV10": 1.77, "HSE06-D3(BJ)": 1.69, "rev-vdW-DF2": 1.64, "RPBE": 1.13, "ωB97M-V": 1.83}, "agreement": "The slab's 4 methods with dispersion span 0.19 eV, or 11% of r²SCAN+rVV10's value.", "zero_point_term_to_add_eV": {"r²SCAN+rVV10": -0.16}}, {"quantity": "adsorption energy", "definition": "The energy of the adsorbed complex less that of the reactants apart. It's negative where the gas binds, before it reacts. Only places near the reacting sites were searched.", "eV": {"r²SCAN+rVV10": -1.58, "HSE06-D3(BJ)": -1.67, "rev-vdW-DF2": -1.38, "RPBE": -0.39, "ωB97M-V": -1.68}, "agreement": "The slab's 4 methods with dispersion agree on the sign, and span 0.30 eV, or 19% of r²SCAN+rVV10's value. RPBE, without dispersion, has the same sign as r²SCAN+rVV10."}, {"quantity": "reaction energy", "definition": "The energy of the products apart less that of the reactants apart. It's negative where the step releases energy. The surface after was relaxed from this path's end, and may not be in its lowest form.", "eV": {"r²SCAN+rVV10": 0.19, "HSE06-D3(BJ)": 0.02, "rev-vdW-DF2": 0.25, "RPBE": 0.74, "ωB97M-V": 0.16}, "agreement": "The slab's 4 methods with dispersion agree on the sign, and span 0.23 eV, or 121% of r²SCAN+rVV10's value. RPBE, without dispersion, has the same sign as r²SCAN+rVV10."}, {"quantity": "reaction energy to the lowest product found", "definition": "The same equation's energy, to the lowest product of a separate search over sites and conformers, which a learned potential proposed and DFT relaxed. No path to that product was calculated. This case's series take this value. Its route or site, before it relaxed: in place of an OH bonded to one Hf, with the molecule's proton passed on by an OH bonded to two Hf. In it Hf97 is bonded to O95, O88, N127, O105, O109, O85 and O78; O115 is bonded to H134, Hf108 and Hf92; N127 is bonded to H135, C128 and Hf97; H134 is bonded to O115. It's the lower of the two in r²SCAN+rVV10, but in RPBE the product of the plain reaction energy lies lower.", "eV": {"r²SCAN+rVV10": 0.13, "HSE06-D3(BJ)": -0.04, "rev-vdW-DF2": 0.24, "RPBE": 1.0, "ωB97M-V": 0.02}, "agreement": "The slab's 4 methods with dispersion disagree on the sign, and span 0.28 eV, or 215% of r²SCAN+rVV10's value. RPBE, without dispersion, has the same sign as r²SCAN+rVV10."}, {"quantity": "reaction energy before anything leaves", "definition": "The energy of the path's end less that of the reactants apart.", "eV": {"r²SCAN+rVV10": -1.0, "HSE06-D3(BJ)": -1.07, "rev-vdW-DF2": -0.78, "RPBE": 0.27, "ωB97M-V": -0.96}, "agreement": "The slab's 4 methods with dispersion agree on the sign, and span 0.29 eV, or 29% of r²SCAN+rVV10's value. RPBE, without dispersion, has the opposite sign to r²SCAN+rVV10."}, {"quantity": "desorption energy of what leaves", "definition": "The energy of the products apart less that of the path's end. It includes the surface's relaxation afterwards, and no barrier to it was searched for.", "eV": {"r²SCAN+rVV10": 1.19, "HSE06-D3(BJ)": 1.09, "rev-vdW-DF2": 1.03, "RPBE": 0.47, "ωB97M-V": 1.12}, "agreement": "The slab's 4 methods with dispersion agree on the sign, and span 0.16 eV, or 13% of r²SCAN+rVV10's value. RPBE, without dispersion, has the same sign as r²SCAN+rVV10.", "zero_point_term_to_add_eV": {"r²SCAN+rVV10": -0.14}}], "notes": ["No rate is given, since the barrier or the vibrations that were calculated don't support one."], "states": {"about": "All of these are r²SCAN+rVV10's, unless a key names another method. An atom's number is its place in the cell, and a bonded neighbour is any atom within about 1.3 times the sum of the covalent radii, which at a saddle can be a mere contact. Energies count from the surface before the step, with any arriving gas far away. An imaginary wavenumber is from DFT's curvature along a direction that the optimiser's model gave, so its size is a lower limit. Stiff vibrations are the harmonic ones above 1300 cm⁻¹, of the atoms around the reacting bonds alone. A slab's gap and edges are those of the whole thin slab at its k-points, surface states and underside included, so they aren't the material's own. Where a molecule has no bound empty level, its LUMO is a state of its box. The dipole is the whole cell's, and is positive where its positive end is on top.", "in_order": [{"state": "the surface before the step", "is": "a minimum", "lengths_Å": {"Hf97–O121": 2.03}, "stiff_vibrations_per_cm": [3171, 3842], "bonded_neighbours_Å": {"Hf97": "O121 2.03, O95 2.07, O88 2.12, O105 2.15, O109 2.19, O85 2.19, O78 2.33", "Hf108": "O82 1.99, O95 2.05, O115 2.12, O87 2.13, O110 2.16, O113 2.23", "O121": "H124 0.96, Hf97 2.03"}, "bader_charges_e": {"Hf97": 2.72, "Hf108": 2.72, "O121": -1.25}, "gap_eV": {"r²SCAN+rVV10": 4.86, "HSE06-D3(BJ)": 5.98}, "band_edges_from_the_vacuum_eV": {"r²SCAN+rVV10": {"highest_filled": -7.01, "lowest_empty": -2.15}, "HSE06-D3(BJ)": {"highest_filled": -7.74, "lowest_empty": -1.76}}, "dipole_e_Å": 0.01}, {"state": "the arriving gas", "is": "a molecule of C₆H₇N", "lengths_Å": {"N127–H134": 1.01}, "stiff_vibrations_per_cm": [1363, 1373, 1653, 3561, 3661], "bonded_neighbours_Å": {"N127": "H135 1.01, H134 1.01, C128 1.39", "H134": "N127 1.01"}, "bader_charges_e": {"N127": -1.15, "H134": 0.39}, "homo_lumo_gap_eV": {"r²SCAN+rVV10": 4.29, "HSE06-D3(BJ)": 5.05}}, {"state": "the adsorbed complex", "is": "a minimum off the path, the lowest that was found with the gas whole, which may lie at another site", "energy_eV": -1.58, "lengths_Å": {"N127–H134": 1.03, "N127–Hf101": 2.41, "H135–Hf101": 2.73}, "stiff_vibrations_per_cm": [1317, 1380, 1646, 3278, 3364, 3472, 3825], "bonded_neighbours_Å": {"Hf101": "O80 2.06, O113 2.13, O105 2.13, O95 2.15, O111 2.17, O89 2.24, N127 2.41", "N127": "H135 1.02, H134 1.03, C128 1.42, Hf101 2.41", "H134": "N127 1.03", "H135": "N127 1.02"}, "bader_charges_e": {"Hf101": 2.71, "N127": -1.21, "H134": 0.46, "H135": 0.42, "sum over the atoms from the gas": 0.07}, "gap_eV": {"r²SCAN+rVV10": 4.26, "HSE06-D3(BJ)": 5.09}, "dipole_e_Å": 0.32, "other_bonds_since_the_reactants": "Hf101–N127 formed"}, {"state": "the path's start", "is": "a minimum", "energy_eV": -1.17, "lengths_Å": {"H134–O121": 2.15, "Hf108–N127": 2.44, "N127–H134": 1.03, "Hf97–O121": 2.02}}, {"state": "the saddle", "is": "a saddle", "energy_eV": -0.52, "lengths_Å": {"H134–O121": 1.05, "Hf108–N127": 2.27, "N127–H134": 1.68, "Hf97–O121": 2.23}, "angles_deg": {"N127–H134–O121": 175, "Hf97–O121–H134": 121, "H134–N127–Hf108": 93}, "imaginary_wavenumber_per_cm": 47, "stiff_vibrations_per_cm": [1301, 1374, 1667, 2176, 3478, 3699, 3845], "bonded_neighbours_Å": {"Hf97": "O95 2.05, O88 2.12, O105 2.14, O109 2.14, O85 2.17, O78 2.22, O121 2.23", "Hf108": "O95 2.05, O82 2.12, O115 2.16, O87 2.18, O110 2.20, O113 2.27, N127 2.27", "O121": "H124 0.96, H134 1.05, Hf97 2.23", "N127": "H135 1.02, C128 1.40, Hf108 2.27", "H134": "O121 1.05"}, "bader_charges_e": {"Hf97": 2.73, "Hf108": 2.72, "O121": -1.25, "N127": -1.28, "H134": 0.63}, "gap_eV": {"r²SCAN+rVV10": 3.51, "HSE06-D3(BJ)": 4.32}, "dipole_e_Å": 0.21}, {"state": "the path's end", "is": "a minimum", "energy_eV": -1.0, "lengths_Å": {"H134–O121": 1.0, "Hf108–N127": 2.12, "N127–H134": 3.38, "Hf97–O121": 2.25}, "stiff_vibrations_per_cm": [1353, 1406, 1628, 3012, 3518, 3733, 3771], "bonded_neighbours_Å": {"Hf97": "O95 2.06, O88 2.11, O105 2.12, O85 2.16, O109 2.17, O78 2.18, O121 2.25", "Hf108": "O95 2.09, O87 2.14, O82 2.15, O110 2.19, O113 2.24, O115 2.26, N127 2.12", "O121": "H124 0.97, H134 1.00, Hf97 2.25", "N127": "H135 1.01, C128 1.38, Hf108 2.12", "H134": "O121 1.00"}, "bader_charges_e": {"Hf97": 2.72, "Hf108": 2.7, "O121": -1.24, "N127": -1.32, "H134": 0.65}, "gap_eV": {"r²SCAN+rVV10": 3.0, "HSE06-D3(BJ)": 3.75}, "dipole_e_Å": 0.12}, {"state": "the surface after the step", "is": "a minimum", "lengths_Å": {"Hf108–N127": 2.11}, "stiff_vibrations_per_cm": [1345, 1401, 3516, 3852], "bonded_neighbours_Å": {"Hf97": "O95 2.03, O78 2.09, O109 2.09, O88 2.10, O105 2.14, O85 2.15", "Hf108": "N127 2.11, O95 2.14, O82 2.15, O87 2.19, O115 2.19, O110 2.20, O113 2.23", "N127": "H135 1.01, C128 1.38, Hf108 2.11"}, "bader_charges_e": {"Hf97": 2.69, "Hf108": 2.71, "N127": -1.32}, "gap_eV": {"r²SCAN+rVV10": 2.9, "HSE06-D3(BJ)": 3.64}, "band_edges_from_the_vacuum_eV": {"r²SCAN+rVV10": {"highest_filled": -5.04, "lowest_empty": -2.15}, "HSE06-D3(BJ)": {"highest_filled": -5.41, "lowest_empty": -1.77}}, "dipole_e_Å": 0.01}, {"state": "the leaving gas", "is": "a molecule of H₂O", "lengths_Å": {"H134–O121": 0.96}, "stiff_vibrations_per_cm": [1642, 3810, 3913], "bonded_neighbours_Å": {"O121": "H134 0.96, H124 0.96", "H134": "O121 0.96"}, "bader_charges_e": {"O121": -1.14, "H134": 0.57}, "homo_lumo_gap_eV": {"r²SCAN+rVV10": 7.22, "HSE06-D3(BJ)": 7.97}}]}, "structures": {"about": "Positions in Å of the reacting groups and the atoms that hold them, with the vacuum along +z. The slab is periodic in its plane, so two bonded atoms may be printed a cell apart. The minima and saddles are r²SCAN+rVV10's.", "the path's start": "O78 -3.98 9.30 12.50; O82 -5.86 6.24 13.60; O85 -2.41 10.86 13.94; O87 -8.64 7.21 13.96; O88 -3.18 7.34 14.11; O95 -5.62 8.74 14.82; Hf97 -3.63 9.29 14.86; O105 -4.72 11.15 14.93; Hf108 -6.86 7.16 15.14; O109 -1.55 8.90 15.44; O110 -7.80 5.22 15.43; O113 -7.98 9.10 15.56; O115 -5.11 6.24 16.05; O121 -3.92 9.11 16.85; H124 -3.13 9.02 17.39; N127 -6.71 7.77 17.49; C128 -6.80 6.78 18.50; C129 -5.64 6.22 19.05; C130 -5.75 5.17 19.96; C131 -6.99 4.70 20.35; C132 -8.14 5.29 19.83; C133 -8.05 6.32 18.91; H134 -5.79 8.22 17.44; H135 -7.43 8.48 17.57; H136 -4.67 6.61 18.76; H137 -4.85 4.74 20.37; H138 -7.07 3.88 21.05; H139 -9.12 4.93 20.13; H140 -8.95 6.77 18.49", "the saddle": "O78 -3.98 9.31 12.54; O82 -5.85 6.22 13.61; O85 -2.41 10.87 13.92; O87 -8.66 7.21 13.99; O88 -3.17 7.33 14.08; O95 -5.62 8.75 14.74; Hf97 -3.64 9.28 14.74; O105 -4.70 11.12 15.00; Hf108 -6.85 7.18 15.21; O109 -1.67 8.92 15.49; O110 -7.81 5.21 15.41; O113 -7.98 9.12 15.54; O115 -5.08 6.21 16.01; O121 -4.18 8.89 16.86; H124 -3.51 8.67 17.52; N127 -6.61 7.77 17.39; C128 -6.68 6.82 18.41; C129 -5.52 6.21 18.93; C130 -5.60 5.19 19.88; C131 -6.83 4.78 20.37; C132 -7.98 5.41 19.91; C133 -7.91 6.41 18.95; H134 -5.10 8.47 17.12; H135 -7.38 8.43 17.50; H136 -4.54 6.56 18.61; H137 -4.69 4.74 20.24; H138 -6.89 3.99 21.11; H139 -8.95 5.12 20.30; H140 -8.82 6.88 18.59", "the path's end": "O78 -3.98 9.31 12.54; O82 -5.83 6.23 13.63; O85 -2.41 10.88 13.89; O87 -8.68 7.24 13.96; O88 -3.17 7.33 14.09; O95 -5.60 8.75 14.88; Hf97 -3.63 9.30 14.70; O105 -4.68 11.11 15.04; Hf108 -6.95 7.18 15.20; O109 -1.62 8.94 15.45; O110 -7.80 5.16 15.18; O113 -7.98 9.14 15.54; O115 -5.06 6.37 16.14; O121 -3.86 8.60 16.82; H124 -2.98 8.42 17.17; N127 -7.62 7.03 17.21; C128 -7.66 6.08 18.20; C129 -7.04 4.81 18.07; C130 -7.11 3.86 19.08; C131 -7.81 4.11 20.25; C132 -8.43 5.35 20.40; C133 -8.35 6.31 19.41; H134 -4.35 7.73 16.73; H135 -8.05 7.89 17.54; H136 -6.50 4.56 17.16; H137 -6.62 2.90 18.93; H138 -7.87 3.37 21.03; H139 -8.98 5.57 21.31; H140 -8.85 7.27 19.54"}, "notes_on_the_results": {"doubts": ["The path's start lies 0.41 eV above the adsorbed complex. No path up to it was converged, so a higher saddle may lie there. Or a much easier way may start from that complex.", "In the adsorbed complex, from which the barrier counts, the gas is bonded to Hf101 and not to the reacting site. It binds there by 1.58 eV in r²SCAN+rVV10, so much of that value may be its release, and not the reaction's own barrier."]}, "run_times": ["search for the step's paths with the learned potential PET-MAD and D3(BJ) (140 atoms): 7,226 s on 16 vCPUs (AMD EPYC).", "first guesses at the step's saddles with the learned potential PET-MAD and D3(BJ) (140 atoms): 266 s on 16 vCPUs (Intel Xeon).", "searches for saddles and their ends with a learned potential, and not DFT, 3 runs (140 atoms): 17 to 500 s each on one shared H100.", "turning groups about their bonds, with no energies: 4 s on 4 vCPUs (AMD EPYC).", "relaxations with a learned potential, and not DFT, 2 runs (137 to 140 atoms): 28 to 37 s each on one shared H100.", "checks of the proposed structures with the learned potential PET-MAD and D3(BJ), 2 runs (140 atoms): 72 to 400 s each on 8 vCPUs (AMD EPYC).", "r²SCAN+rVV10 relaxation in our DFT code, with the learned potential PET-MAD choosing the steps, 11 runs (126 to 140 atoms): 44 to 274 s each on 16 vCPUs (AMD EPYC, Intel Xeon).", "r²SCAN+rVV10 single point in our DFT code, with a search for lower electronic states, 14 runs (126 to 140 atoms): 99 to 601 s each on 16 vCPUs (AMD EPYC, Intel Xeon).", "r²SCAN+rVV10 relaxation of a molecule in our DFT code, with the learned potential PET-MAD choosing the steps, 2 runs (3 to 14 atoms): 34 to 38 s each on 8 vCPUs (AMD EPYC).", "r²SCAN+rVV10 single point of a molecule in our DFT code, with a search for lower electronic states, 2 runs (3 to 14 atoms): 17 to 66 s each on 8 vCPUs (AMD EPYC).", "r²SCAN+rVV10 search for saddles and their ends in our DFT code, with the learned potential PET-MAD choosing the steps (140 atoms): 1,829 s on 16 vCPUs (AMD EPYC).", "search for the lowest product with the learned potential PET-MAD and D3(BJ) (140 atoms): 526 s on 16 vCPUs (AMD EPYC).", "rev-vdW-DF2 single point in our DFT code, with a search for lower electronic states, 2 runs (126 to 137 atoms): 54 to 96 s each on 16 vCPUs (AMD EPYC).", "RPBE single point in our DFT code, with a search for lower electronic states, 2 runs (126 to 137 atoms): 48 to 63 s each on 16 vCPUs (AMD EPYC).", "HSE06-D3(BJ) single point in our DFT code, with a search for lower electronic states, 2 runs (126 to 137 atoms): 24 to 28 s each on one H200.", "ωB97M-V single point in our DFT code, with a search for lower electronic states, 2 runs (126 to 137 atoms): 49 to 51 s each on one H200.", "rev-vdW-DF2 single point of a molecule in our DFT code, with a search for lower electronic states, 2 runs (3 to 14 atoms): 12 to 34 s each on 8 vCPUs (AMD EPYC).", "RPBE single point of a molecule in our DFT code, with a search for lower electronic states, 2 runs (3 to 14 atoms): 8 to 19 s each on 8 vCPUs (AMD EPYC).", "HSE06-D3(BJ) single point of a molecule in our DFT code, with a search for lower electronic states, 2 runs (3 to 14 atoms): 21 to 44 s each on 8 vCPUs (AMD EPYC).", "ωB97M-V single point of a molecule in our DFT code, with a search for lower electronic states, 2 runs (3 to 14 atoms): 59 to 121 s each on 8 vCPUs (AMD EPYC).", "rev-vdW-DF2 single points on 4 structures in our DFT code, with a search for lower electronic states (140 atoms): 459 s on 16 vCPUs (AMD EPYC).", "RPBE single points on 4 structures in our DFT code, with a search for lower electronic states (140 atoms): 294 s on 16 vCPUs (AMD EPYC).", "HSE06-D3(BJ) single points on 4 structures in our DFT code, with a search for lower electronic states (140 atoms): 100 s on one H200.", "ωB97M-V single points on 4 structures in our DFT code, with a search for lower electronic states (140 atoms): 178 s on one H200.", "r²SCAN+rVV10 force constants by finite differences in our DFT code, 5 runs (126 to 140 atoms): 1,051 to 1,627 s each on 16 vCPUs (AMD EPYC, Intel Xeon).", "r²SCAN+rVV10 force constants by finite differences in our DFT code, 2 runs (3 to 14 atoms): 62 to 127 s each on 8 vCPUs (AMD EPYC)."]}